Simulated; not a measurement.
{"property": "formation energy and charge levels of a defect in a 2D semiconductor or insulator", "host": "monolayer SnSe₂ (1T)", "formula": "SnSe2", "defect": "Al on a site of Sn beside a vacancy on a site of Se", "symbol": "Al_Sn–v_Se", "series": ["Atoms on a site of Sn, beside a vacancy on a site of Se, in monolayer SnSe₂, with what is put in changing", "Monolayers with Al on the site of a cation beside a vacancy on the site of an anion, with the host changing"], "method": "Plane-wave PAW DFT in our DFT code, on a free-standing monolayer that repeats only in its plane, with no symmetry and no vibrations. r²SCAN+rVV10 made 64 rough relaxations in a cell of 36 sites at one k-point, from different sites, remade bonds, random moves and net spins, and from the lowest neutral shapes among 120 relaxations in a learned potential. The search had no starts from the learned potential PET-MAD. In 3,051 other cases its starts gave a neutral form over 0.1 eV (4% of a typical gap) below the other first starts' in 1.0%, and such a form of another defect in 2.4%. That test covered only neutral states. r²SCAN+rVV10 relaxed the lowest few at each charge in the main cell of 108 sites at Γ, and HSE06, which has no dispersion here, relaxed the lowest few of those, and each charge's shape at the next. r²SCAN+rVV10 also tried HSE06's lowest. rev-vdW-DF2 relaxed only r²SCAN+rVV10's lowest, or failing that HSE06's. Each of these three functionals has its own lattice, which is held. Forces were brought under 0.025 eV/Å. The charges from −2 to +2 were tried. The screened hybrid is a single point on HSE06's structure. It is r²SCAN with a share of exact exchange that follows the sheet's calculated screening, from 10% at short range to 100% at long range. Spin–orbit coupling is only in the values that name it, which are single points with any moment along the normal. Each listed charge's lowest state in the main cell was tested by our DFT code's search for lower electronic states. A charged cell is corrected to a lone defect by our own form of the dielectric-slab correction (after Komsa and others, Phys. Rev. X 4, 031044), with r²SCAN+rVV10's static polarisabilities and the far atoms' potentials.", "lab_check_and_known_error": "This kind missed its lab check for levels, sites and ionisation energies, and passed it for the type of doping. The levels were measured by tunnelling in Mo and W dichalcogenides on substrates, while these sheets are free, and are themselves uncertain by 0.1 to 0.35 eV. With spin–orbit shifts added, HSE06's one-electron levels missed 21 measured depths by 0.30 eV on average (14% of the gap, against a mark of 10%), mostly by being shallower, and ordered 87% of clearly different pairs rightly. Its charge transition levels missed 12 by 0.29 eV (15%), the screened hybrid's by 0.27 (14%), and both ordered only 55% rightly. HSE06 had the measured type of doping in 24 of 26 cases, and the site, shape or spin in 10 of 14, some of them measured on thicker crystals, and two hosts' ionisation energies missed by 3% on average. Before doubtful measurements were set aside those were 25 of 29, 10 of 15 and, for three hosts, 6%. No formation energy was checked against a measurement. In r²SCAN+rVV10, and mostly in Mo and W dichalcogenides, a cell about twice as large moved formation energies and levels by 0.02 eV on average (under 1% of the mean energy or gap), though a shallow carrier's can move by 0.2. In that functional VASP repeated 49 formation energies to 0.02 eV on average (0.7% of their mean size), and 99 levels to under 0.01 eV (0.3% of the gap). In 59 cases from across this kind, a search with three times the starts found an HSE06 state that was over 0.1 eV lower (4% of a typical gap) at 10 of 195 charges, by up to 0.85 eV, though at none in a Mo or W dichalcogenide.", "definitions": "A defect counts as named while its guests stay near their sites and no other atom leaves its own by most of a bond. Other defects of the same atoms, such as swaps, weren't searched in full. Charge transition levels are thermodynamic, between the lowest shapes and spins found at each charge, and include the weakly screened energy of charging a sheet in vacuum. Of the band gaps, only the screened hybrid's and G₀W₀'s have that energy too, so a level just beyond another method's edge (a negative depth) can be inside a free sheet's gap. The screened hybrid's depths can be a few tenths of an eV too large, as its gap is mostly wider than G₀W₀'s and lacks spin–orbit coupling. A substrate or a dielectric would narrow the gap, and make donors and acceptors shallower. A carrier spreads over the cell if its mean weight on the outer half of the atoms is over 60% of that on all. A charge that is only such a carrier isn't counted, and a method that doesn't hold a charge has no value for its levels. A defect that is positive at mid-gap acts as a donor, and one that is negative as an acceptor, while a neutral one may still be a deep trap. There two charges are given where a level lies within 0.1 eV, and a neutral defect's spread carrier counts as given up. The screening length is 2π times the in-plane polarisability. One-electron levels are Kohn–Sham eigenvalues above that method's valence band, aligned by the far atoms with no charge correction. They're among the ten bands on either side of the last filled one, less those that spread over the cell. Without spin or spin–orbit coupling each holds two electrons. HSE06's solid reservoirs have r²SCAN+rVV10's cells, which are scaled to its own minimum unless they hold layers, chains or molecules. In a limit that is rich in one of the host's elements, the monolayer sets the other's, and no further compound is considered. A method in which the monolayer is unstable against its elements has no such limits. Heights count from the bent sheet, and nearest atoms are in Å from the defect's middle, with z along the normal. Moments are Hirshfeld's. A small v is a vacancy.", "notes": ["In r²SCAN+rVV10 the level to the charge +2 lies well inside the valence band, and isn't listed.", "At the charge -2, r²SCAN+rVV10 didn't hold a further electron at the defect."], "host_values": {"lattice_constants_Å": {"HSE06": [3.823], "r²SCAN+rVV10": [3.815], "rev-vdW-DF2": [3.848]}, "bonds_in_HSE06_Å": {"Sn–Se": [2.7]}, "band_gap_eV": {"HSE06": 1.52, "screened hybrid": 2.36, "r²SCAN+rVV10": 1.1, "rev-vdW-DF2": 0.71, "r²SCAN+rVV10 with spin–orbit coupling": 1.08, "G₀W₀ from r²SCAN, on HSE06's structure": 2.19}, "valence_band_from_the_vacuum_eV": {"HSE06": -6.58, "screened hybrid": -7.05, "r²SCAN+rVV10": -6.34, "rev-vdW-DF2": -6.17, "r²SCAN+rVV10 with spin–orbit coupling": -6.29}, "static_screening_length_in_r²SCAN+rVV10_Å": 57.8, "carriers_trapped_by_the_perfect_sheet": {"about": "In the same cells and methods, the sheet with no defect was searched for a pair of holes or of electrons that traps itself, from joined atoms and broken bonds, and in HSE06 for a single carrier, from a few distortions. A positive depth means that they are lower trapped than in the band, and a negative one that the state is metastable. No barrier to trapping was calculated, and none of this was checked against a measurement.", "states": [{"carriers": "two holes", "structure_in_HSE06": "Of the host's atoms, these have drawn together: Se–Se from 3.82 to 2.39 Å. Of the host's atoms, these have drawn apart: Se–Sn from 2.70 to 3.85 Å (×2). The sheet bends by 0.2 Å across the cell.", "transition": "(+2/0)", "above_the_valence_band_eV": {"HSE06": -0.08, "screened hybrid": 0.24, "r²SCAN+rVV10": -0.44}}]}, "formation_energy_eV_per_formula_unit": {"HSE06": -1.22, "r²SCAN+rVV10": -1.11, "rev-vdW-DF2": -0.81}}, "formation_energy_when_neutral_eV": {"caution": "Some of these results are doubtful; see the notes after them.", "from fcc Al, α-Sn and solid Se (P3_121)": {"HSE06": -0.09, "r²SCAN+rVV10": 0.11, "rev-vdW-DF2": -0.35}, "on the two limits": "They are lower bounds, since a guest's own compounds with the host's elements may form first, which can raise them by several eV.", "Sn-rich, with Al from fcc Al": {"HSE06": -0.7, "r²SCAN+rVV10": -0.45, "rev-vdW-DF2": -0.75}, "Se-rich, with Al from fcc Al": {"HSE06": -1.31, "r²SCAN+rVV10": -1.0, "rev-vdW-DF2": -1.16}, "notes_on_the_results": {"caution": ["A carrier spreads over the cell, so this value depends on the cell's size. In r²SCAN+rVV10 it moves by +0.23 eV from Γ to the zone's boundary."]}}, "energy_to_part_it_into_its_two_neutral_defects_eV": {"HSE06": 1.39, "r²SCAN+rVV10": 1.29, "rev-vdW-DF2": 0.99}, "charge_with_the_Fermi_level_at_mid_gap": {"HSE06": "+1", "screened hybrid": "+1", "r²SCAN+rVV10": "+1", "rev-vdW-DF2": "+1"}, "charges_stable_within_the_gap": {"HSE06": [1, 0], "screened hybrid": [1, 0, -1]}, "charge_transition_levels": [{"transition": "(+1/0)", "caution": "Some of these results are doubtful; see the notes after them.", "from_the_vacuum_eV": {"HSE06": -5.44, "screened hybrid": -5.46, "r²SCAN+rVV10": -5.6, "rev-vdW-DF2": -5.81, "r²SCAN+rVV10 with spin–orbit coupling": -5.58}, "above_the_valence_band_eV": {"HSE06": 1.13, "screened hybrid": 1.58, "r²SCAN+rVV10": 0.74, "rev-vdW-DF2": 0.37, "r²SCAN+rVV10 with spin–orbit coupling": 0.71}, "below_the_conduction_band_eV": {"HSE06": 0.39, "screened hybrid": 0.78, "r²SCAN+rVV10": 0.36, "rev-vdW-DF2": 0.35, "r²SCAN+rVV10 with spin–orbit coupling": 0.36}, "notes_on_the_results": {"caution": ["A carrier spreads over the cell, so this is a shallow, band-like level whose depth is mostly set by the cell's size, above all in the screened hybrid. In r²SCAN+rVV10 it moves by +0.18 eV from Γ to the zone's boundary."]}}, {"transition": "(0/-1)", "caution": "Some of these results are doubtful; see the notes after them.", "from_the_vacuum_eV": {"HSE06": -5.0, "screened hybrid": -5.09, "r²SCAN+rVV10": -5.0, "r²SCAN+rVV10 with spin–orbit coupling": -4.99}, "above_the_valence_band_eV": {"HSE06": 1.58, "screened hybrid": 1.96, "r²SCAN+rVV10": 1.34, "r²SCAN+rVV10 with spin–orbit coupling": 1.31}, "below_the_conduction_band_eV": {"HSE06": -0.06, "screened hybrid": 0.41, "r²SCAN+rVV10": -0.24, "r²SCAN+rVV10 with spin–orbit coupling": -0.23}, "notes_on_the_results": {"caution": ["A carrier spreads over the cell at one of the two charges, so this value depends on the cell's size. In r²SCAN+rVV10 it moves by -0.06 eV from Γ to the zone's boundary."]}}], "agreement_of_the_methods": "HSE06, r²SCAN+rVV10 and rev-vdW-DF2 disagree on the sign of the formation energy from the elements, and span 0.46 eV, or 131% of the largest. HSE06, screened hybrid, r²SCAN+rVV10 and rev-vdW-DF2 agree on its charge at mid-gap. From the vacuum, the 4 functionals' (+1/0) levels span 0.37 eV, or 24% of HSE06's gap. From the vacuum, the 3 functionals' (0/-1) levels span 0.09 eV, or 6% of HSE06's gap.", "states": [{"charge": 1, "method": "HSE06", "net_spin_μB": 0, "structure": "One Al lies 0.14 Å along the normal and 0.33 Å sideways from a site of Sn, with 5 Se at 2.42, 2.53 (×2) and 2.57 (×2) Å. A site of Se is empty, and around it Sn–Sn is 4.24 Å, against 3.82 Å in the perfect sheet. The two sites are 2.71 Å apart.", "Bader_charges_e": ["Al +2.20"], "one_electron_levels_in_the_gap_eV": {"HSE06": [], "r²SCAN+rVV10 with spin–orbit coupling": []}, "charge_correction_eV": 0.55, "nearest_atoms": ["Al 0.00 -1.27 -0.19", "Se 0.00 -3.19 -1.67", "Se -1.74 0.14 -1.45", "Se 1.75 0.14 -1.46", "Se 1.77 -1.98 1.47", "Se -1.77 -1.98 1.47", "Sn -2.12 2.46 -0.31", "Sn 2.12 2.46 -0.32", "Sn 1.90 -4.25 -0.03", "Sn -1.90 -4.25 -0.03", "Se -1.89 4.47 1.42", "Se 1.89 4.47 1.42", "Se 3.76 1.33 1.48", "Se -3.76 1.33 1.48", "Sn 3.77 -0.95 0.01", "Sn -3.77 -0.96 0.01", "Se 0.00 3.44 -1.64"]}, {"charge": 0, "method": "HSE06", "net_spin_μB": 1, "structure": "One Al lies 0.15 Å along the normal and 0.32 Å sideways from a site of Sn, with 5 Se at 2.42, 2.53 (×2) and 2.56 (×2) Å. A site of Se is empty, and around it Sn–Sn is 4.23 Å, against 3.82 Å in the perfect sheet. The two sites are 2.71 Å apart.", "Bader_charges_e": ["Al +2.21"], "electrons_spread_over_the_cell": 1, "one_electron_levels_in_the_gap_eV": {"HSE06": [], "r²SCAN+rVV10 with spin–orbit coupling": []}, "nearest_atoms": ["Al 0.00 -1.27 -0.20", "Se 0.00 -3.19 -1.67", "Se -1.76 -1.98 1.46", "Se 1.73 0.13 -1.47", "Se 1.76 -1.99 1.46", "Se -1.73 0.13 -1.47", "Sn 2.11 2.46 -0.32", "Sn -2.11 2.46 -0.32", "Sn 1.90 -4.25 -0.03", "Sn -1.90 -4.25 -0.03", "Se 1.91 4.46 1.42", "Se -1.91 4.46 1.42", "Se -3.76 1.34 1.48", "Se 3.76 1.34 1.48", "Sn 3.77 -0.95 0.00", "Sn -3.77 -0.95 0.00", "Se 0.00 3.42 -1.66"], "next_states_found": [{"higher_by_eV": {"HSE06": 0.06}, "net_spin_μB": 1, "structure": "One Al lies 0.20 Å along the normal and 0.33 Å sideways from a site of Sn, with 5 Se at 2.43, 2.51, 2.54 (×2) and 2.60 Å. A site of Se is empty, and around it Sn–Sn is 4.11 Å, against 3.82 Å in the perfect sheet. The two sites are 2.71 Å apart."}]}, {"charge": -1, "method": "HSE06", "net_spin_μB": 0, "structure": "One Al lies 0.27 Å along the normal and 0.34 Å sideways from a site of Sn, with 5 Se at 2.45 (×2), 2.55, 2.57 and 2.62 Å. A site of Se is empty, and around it Sn–Sn is 3.92 Å, against 3.82 Å in the perfect sheet. The two sites are 2.71 Å apart. The sheet bends by 0.2 Å across the cell.", "Bader_charges_e": ["Al +2.20"], "one_electron_levels_in_the_gap_eV": {"HSE06": ["0.77: filled, 70% on Se, 29% on Sn"], "r²SCAN+rVV10 with spin–orbit coupling": ["0.75 (×2): filled"]}, "charge_correction_eV": 0.54, "nearest_atoms": ["Al 0.05 -1.27 -0.32", "Sn 1.72 2.26 0.40", "Se -1.77 -1.94 1.35", "Se -0.03 -3.25 -1.73", "Se 1.78 0.03 -1.47", "Se 1.71 -2.07 1.48", "Se -1.75 0.16 -1.58", "Sn -2.09 2.52 -0.43", "Sn 1.88 -4.26 -0.06", "Sn -1.92 -4.24 -0.10", "Sn 3.70 -0.93 0.07", "Se -3.74 1.33 1.36", "Sn -3.75 -0.92 -0.12", "Se -2.00 4.47 1.44", "Se -0.07 3.57 -1.64", "Se 3.94 1.10 1.80", "Se 1.81 4.85 1.78"]}], "lowest_neutral_shapes_of_the_search": [{"method": "r²SCAN+rVV10, roughly, in the small cell", "above_the_lowest_eV": 0.0, "net_spin_μB": 1, "structure": "One Al lies 0.23 Å along the normal and 0.33 Å sideways from a site of Sn, with 5 Se at 2.43, 2.51, 2.56 (×2) and 2.58 Å. A site of Se is empty, and around it Sn–Sn is 4.01 Å, against 3.82 Å in the perfect sheet. The two sites are 2.72 Å apart."}, {"method": "r²SCAN+rVV10, roughly, in the small cell", "above_the_lowest_eV": 1.01, "net_spin_μB": 1, "structure": "One Sn lies 0.88 Å along the normal and 0.64 Å sideways from a site of Sn, with 4 Se at 2.73, 2.77, 2.80 and 3.08 Å. From it, that site's other neighbours are 1 Se at 3.87 Å. One Al lies 0.05 Å along the normal and 0.53 Å sideways from a site of Sn, with 4 Se at 2.42 (×3) and 2.43 Å. From it, that site's other neighbours are 1 Se at 3.71 Å. A site of Se is empty. Around a taken site of Sn, Se–Se has closed from 3.82 to 3.04 Å and Se–Se has closed from 3.82 to 3.36 Å."}], "run_times": ["r²SCAN+rVV10 single point in our DFT code (36 atoms): 18 s on 4 vCPUs (AMD EPYC).", "r²SCAN+rVV10 rough relaxations of the search, up to eight in turn, in our DFT code, 14 runs (35 atoms): 57 to 1,449 s each on 4 vCPUs (AMD EPYC 9755).", "relaxations with a learned potential, and not DFT (35 atoms): 4 s on one shared H100.", "r²SCAN+rVV10 single point in our DFT code, 5 runs (107 to 108 atoms): 45 to 199 s each on 16 vCPUs (AMD EPYC, AMD EPYC 9755, Intel Xeon 6975P-C).", "r²SCAN+rVV10 relaxation in our DFT code, 12 runs (107 atoms): 221 to 1,324 s each on 16 vCPUs (AMD EPYC 9755, Intel Xeon 6975P-C).", "HSE06 single point in our DFT code (108 atoms): 14 s on one H200.", "HSE06 relaxation in our DFT code, 6 runs (107 atoms): 14 to 38 s each on one H100.", "HSE06 search for a lower electronic state in our DFT code, 3 runs (107 atoms): 34 to 56 s each on one H100.", "r²SCAN+rVV10 search for a lower electronic state in our DFT code, 3 runs (107 atoms): 350 to 443 s each on 16 vCPUs (AMD EPYC 9755).", "screened hybrid single point in our DFT code (108 atoms): 36 s on one H200.", "screened hybrid single point with a search for a lower electronic state in our DFT code, 3 runs (107 atoms): 54 to 125 s each on one H100.", "rev-vdW-DF2 single point in our DFT code (108 atoms): 47 s on 16 vCPUs (AMD EPYC).", "rev-vdW-DF2 relaxation with a search for a lower electronic state in our DFT code, 3 runs (107 atoms): 176 to 416 s each on 16 vCPUs (AMD EPYC 9755).", "r²SCAN+rVV10 spin–orbit single point in our DFT code (108 atoms): 14 s on one H200.", "r²SCAN+rVV10 spin–orbit single point with a search for a lower electronic state in our DFT code, 3 runs (107 atoms): 17 to 37 s each on one H100."]}